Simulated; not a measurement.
{"formula": "LaPd2Ag3", "space_group": "P6/mmm", "property": "optical response and colour of a metal", "method": {"name": "r²SCAN", "program": "dft", "known_error": "In our tests on 21 metals, its reflectance near 633 nm missed the measured one by 4 percentage points in the median, but by 19 to 28 in copper, TiN and AuAl₂, and in an earlier test by 38 in VN."}, "notes": ["The spectrum is that of independent particles, without local fields or spin–orbit coupling. The free electrons' damping isn't calculated, but taken as 0.1 eV. The transitions between bands are smeared by 0.1 eV, and their lifetimes, which would smooth peaks and dips, are left out.", "A reflectance is a flat surface's at normal incidence, and the colour is that of its mirror reflection in daylight. They and ε are means over polarisations. The film is free-standing and has that mean ε, and the sunlight is AM1.5G. The sphere is far smaller than the wavelength, and a value for a range is a mean over photon energy. The dip is the lowest clear local minimum from 390 to 750 nm, and its place is only rough.", "r²SCAN puts the filled d bands of Ag too high, so any transitions from them begin too low, in a true metal by some tenths of an eV. r²SCAN misplaces the f levels of La, so the transitions from or to them are unreliable.", "The lowest plasmon is taken as the first energy at which ε₁ rises through zero with an ε₂ under 2, or under 5 if that zero is sharp. The strongest peak of energy loss can lie far higher."], "values": {"unscreened_plasma_energy_of_free_electrons_eV": 3.89, "least_unscreened_plasma_energy_over_polarisations_eV": 3.28, "polarisation_of_plasmon_and_onset": "along c", "lowest_plasmon_eV": 7.17, "interband_onset_eV": null, "reflectance_percent": {"450 nm": 51, "550 nm": 49, "633 nm": 54, "650 nm": 56}, "permittivity_at_633_nm": {"ε1": -3.5, "ε2": 10}, "dip_in_reflectance": {"wavelength_nm": 420, "reflectance_percent": 46}, "interband_ε2": {"0.5 eV": 102, "0.75 eV": 68, "1 eV": 43, "1.25 eV": 25, "1.5 eV": 15, "2 eV": 10, "3 eV": 12, "5 eV": 5.7}, "plasmonic_quality_−ε1/ε2_at_633_nm": 0.35, "colour_CIELAB": {"L*": 76, "a*": 3, "b*": 1, "C*": 3}, "sunlight_absorbed_by_an_opaque_piece_percent": 36, "daylight_through_a_10_nm_film_percent": 37, "width_of_hyperbolic_range_eV": 0.0, "absorption_of_a_small_sphere_in_water_um2_per_um3": {"400 to 700 nm": 22, "700 to 1350 nm": 5.0}, "mean_interband_ε2_from_800_to_2500_nm": 47}, "structure": {"cell": {"a": 5.455, "c": 4.624}, "sites": [["La", "1a", 0, 0, 0], ["Pd", "2c", "1/3", "2/3", 0], ["Ag", "3g", 0.5, 0, 0.5]], "relaxed_in": "r²SCAN", "starting_structure": "a calculated one from the Alexandria database"}, "ground_state": {"method": "r²SCAN", "program": "dft", "energy_above_hull_meV_per_atom": 14, "magnetic_order": "none"}, "notes_on_the_results": {"notes": ["The free electrons' plasma energy is 3.89 eV (3.3 across c and 4.9 along c). The plasmon is given for light polarised along c, where the crystal conducts best. With the transitions between bands, the lowest plasmon lies at 7.17 eV, where that polarisation's ε₁ rises through zero and ε₂, with the free electrons' part, is 2.0. By axis, the lowest plasmons are: none under 8 eV (a zero at 1.97 eV is too damped) across c and 7.17 eV along c.", "Up to 8 eV, the mean ε₂ of the transitions between bands has a local peak of 13 at 2.6 eV. For light polarised along c, the ε₂ of the transitions between bands is already over 1 at 0.3 eV, the lowest energy that is looked at, so no onset is given. A clear window, in which it stays under 1 just above the plasmon, is looked for only where the plasmon lies under 5 eV.", "At 633 nm, by axis, ε is −0.15 + 12i across c and −10 + 6.8i along c. Depending on the polarisation, it reflects 45% across c and 74% along c, a contrast of 29 points.", "Between 0.5 and 5 eV, a small sphere of it in water absorbs with its most prominent peak at 3.88 eV, where its cross-section for each volume is 60 μm² per μm³ and ε is −1.9 + 4.6i for the polarisation that absorbs most. By 5 eV that cross-section has risen further, to 86. The sphere's plasmon needs ε₁ near −3.5 and a small ε₂.", "From 1.98 eV to 2.58 eV, ε₁ is negative for one polarisation and positive for another, and that is the widest of several such stretches. But to count as hyperbolic it has to be larger in size than ε₂ in both, and no such range is 0.05 eV wide. Within that stretch it comes nearest at 2.28 eV, where ε is 2.2 + 14i across c and −5.3 + 7.0i along c."]}, "run_times": {"this_property": ["r²SCAN single point with independent-particle optics (6 atoms, 640 k-points, 110 bands, k·p interpolation between the k-points): 67 s on 4 vCPUs (AMD EPYC)."]}}